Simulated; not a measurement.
{"formula": "CsAg5F8", "space_group": "C2/m", "property": "relaxed structure and formation energy", "method": {"name": "r²SCAN", "program": "dft", "known_error": "On oxides and halides in our tests, it missed measured formation enthalpies by 0.07 eV per atom and volumes by 1% on average. Its competing phases and elements may have used any of our builds. Put on one zero, their energies agreed within 0.13 meV per atom in nine of ten, but about one magnetic run in fifty ended in another state."}, "notes": ["A learned potential took the relaxation's first steps, and DFT finished it. No distortion of lower symmetry was looked for, except any that an order of spins or orbitals brings, so the crystal may be unstable against one.", "The hull is built from a list of measured and predicted phases of these elements, in the same method. Most of those were relaxed by a learned potential and then loosely by DFT, which in a few left the potential's cell as it was.", "In our tests the cohesive energies of 22 transition metals missed by 0.4 eV per atom on average, and a compound carries its elements' errors in proportion.", "The states at the Fermi level are averaged over about 0.1 eV.", "A label such as Ag1 counts that element's sites, in the structure's order.", "The formation energy is relative to bcc Cs, fcc Ag and F₂ molecules.", "Our list of phases has no other structure of this formula, so none was compared.", "Without a U, r²SCAN can turn an insulating oxide or halide with moments into a metal.", "r²SCAN can give a metal moments that are too large, or that the real one lacks, and can choose the wrong order."], "caution": "Some of these results are doubtful; see the notes after them.", "structure": {"cell": {"a": 16.504, "b": 3.669, "c": 7.913, "beta": 106.19}, "sites": [["Cs", "2a", 0, 0, 0], ["Ag", "2d", 0, 0.5, 0.5], ["Ag", "4i", 0.1614, 0, 0.4303], ["Ag", "4i", 0.1995, 0, 0.8297], ["F", "4i", 0.0736, 0, 0.6657], ["F", "4i", 0.2849, 0, 0.3492], ["F", "4i", 0.3279, 0, 0.9928], ["F", "4i", 0.4274, 0, 0.6884]], "relaxed_in": "r²SCAN", "before_relaxation": {"source": "a calculated one from the Alexandria database", "space_group": "C2/m", "cell": {"a": 17.084, "b": 3.695, "c": 8.116, "beta": 106.13}, "sites": [["Cs", "2a", 0, 0, 0], ["Ag", "2d", 0, 0.5, 0.5], ["Ag", "4i", 0.1585, 0, 0.432], ["Ag", "4i", 0.1985, 0, 0.8263], ["F", "4i", 0.0733, 0, 0.6686], ["F", "4i", 0.2841, 0, 0.3615], ["F", "4i", 0.3238, 0, 0.994], ["F", "4i", 0.4254, 0, 0.6909]]}}, "values": {"formation_energy_eV_per_atom": -1.466, "energy_above_hull_meV_per_atom": 64, "cohesive_energy_eV_per_atom": 3.04, "band_gap_eV": 0.0, "states_at_fermi_level_per_eV_per_atom": 0.22, "unenhanced_sommerfeld_coefficient_mJ_per_K2_per_mol_of_atoms": 0.53, "density_g_per_cm3": 5.95, "volume_Å3_per_atom": 16.44, "magnetic_order": "ferromagnetic", "kind_of_order_is_decided_in_this_method": false, "net_moment_μB_per_formula_unit": 2.0, "dimensions_of_bonding": 3, "is_polar": false, "nearest_neighbours_Å": {"Ag–F": 2.12, "Cs–F": 3.04}, "neighbours": {"Cs": "10 F (4 at 3.04, 2 at 3.20 and 4 at 3.37 Å)", "Ag1": "6 F (2 at 2.16 and 4 at 2.38 Å) [AgF₆ octahedron, uneven bonds, angles 79 to 101°]", "Ag2": "6 F at 2.30 to 2.66 Å and 1 Ag at 3.05 Å [AgF₆ octahedron, uneven bonds, angles 71 to 113°]", "Ag3": "6 F at 2.12 to 2.43 Å and 1 Ag at 3.05 Å [AgF₆ octahedron, uneven bonds, angles 80 to 101°]", "F1": "4 Ag (1 at 2.12, 2 at 2.38 and 1 at 2.66 Å) and 1 Cs at 3.20 Å", "F2": "5 Ag (1 at 2.30, 2 at 2.38 and 2 at 2.52 Å)", "F3": "3 Ag (1 at 2.15 and 2 at 2.43 Å) and 2 Cs at 3.37 Å", "F4": "3 Ag (1 at 2.16 and 2 at 2.37 Å) and 2 Cs at 3.04 Å"}, "shortest_distances_of_other_pairs_Å": {"Cs–Cs": 3.67, "Cs–Ag": 3.69}, "lowest_mixture_of_other_formulas": [{"formula": "Ag3F4", "space_group": "I-42d", "share_of_atoms": 0.5, "formation_energy_eV_per_atom": -1.241, "structure_is_by_analogy": true}, {"formula": "CsAgF3", "space_group": "I4/mcm", "share_of_atoms": 0.357, "formation_energy_eV_per_atom": -2.085, "structure_is_from": "the Materials Project"}, {"formula": "AgF", "space_group": "P6_3/mmc", "share_of_atoms": 0.143, "formation_energy_eV_per_atom": -1.159, "structure_is_from": "our own calculations"}], "energy_above_that_mixture_meV_per_atom": 64}, "notes_on_the_results": {"notes": ["Through its 6 F, Ag1 shares edges with 6 Ag, and corners with 4 Ag (Ag–F–Ag 127°). Through its 6 F, Ag2 shares a face with 1 Ag, edges with 6 Ag, and corners with 4 Ag (Ag–F–Ag 115 to 154°). Through its 6 F, Ag3 shares a face with 1 Ag, edges with 4 Ag, and corners with 6 Ag (Ag–F–Ag 115 to 154°). That count leaves out Cs.", "The AgF in the mixture lies 20 meV per atom below a measured form, which is in space group Fm-3m (COD 9008598).", "The magnetic order is undecided, since the lowest states are too close to rank with confidence.", "Its Fermi level lies about 0.4 eV below a gap of about 1.4 eV, with 2 holes between them for every 14 atoms."]}, "run_times": {"relaxation_and_ground_state": ["The learned potential PET-MAD, first guess at the structure, which DFT may not use (14 atoms): 20 s on 4 vCPUs (Intel Xeon).", "r²SCAN single point, 2 runs (14 atoms): 17 s (96 k-points, light settings) and 43 s (60 k-points, spin-polarised) on 4 vCPUs (Intel Xeon).", "r²SCAN single point, 15 runs (spin-polarised): from 9 s (14 atoms, 96 k-points, light settings) to 1.7 min (56 atoms, 24 k-points, light settings) on 16 vCPUs (Intel Xeon), summing to 7.7 min.", "r²SCAN relaxation (14 atoms, 160 k-points, spin-polarised, 13 steps): 67 s on 16 vCPUs (Intel Xeon).", "r²SCAN single point with band energies, 2 runs (14 atoms, 450 k-points, spin-polarised): 39 s (bands at 47 k-points) and 54 s (bands at 282 k-points) on 16 vCPUs (Intel Xeon).", "Together these used 2.9 vCPU-hours."]}}